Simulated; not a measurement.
{"material": "Al₀.₅₆₂₅Ga₀.₄₃₇₅N/Al₀.₁₂₅Ga₀.₈₇₅N on GaN(0001)", "family": "junctions of wurtzite nitrides and oxides", "design": {"substrate": "GaN", "face": "0001", "first": "Al0.5625Ga0.4375N", "second": "Al0.125Ga0.875N"}, "junction": "Al₀.₅₆₂₅Ga₀.₄₃₇₅N/Al₀.₁₂₅Ga₀.₈₇₅N on GaN(0001)", "substrate": "GaN", "face": "0001", "method": "VASP. Each layer is strained to the substrate's lattice and relaxed in r²SCAN+rVV10. Its band edges are HSE06's, plus the shift that spin–orbit coupling gives the valence edge in r²SCAN. A superlattice of the two, relaxed in r²SCAN, lines them up. An alloy's conduction edge is the centre of its lowest unfolded valley.", "check_against_measurements": {"summary": "Against ten measured wurtzite junctions, all with GaN or ZnO as one side, changes in the barrier for holes were worse than predicting none. That comes from ScAlN on GaN, which missed a second-hand value (Jin et al., 2020, as quoted by Lonergan et al., 2026) by 0.79 eV. Our DFT code gives the same barrier within 0.01, and the cause is unchecked. Scandium was left out of these rules after that was seen. The other nine missed by 0.07 on average, where their measured barriers average only 0.11 and none is over 0.25, so they miss the bar too. Of four barriers for electrons, two came out at about half the measured value, and one at over twice it. Larger barriers are unchecked, and the gaps weren't scored.", "properties": {"barrier for electrons": {"bar": "missed, with only four measured junctions against the six needed, which were 0.18 eV off on barriers that average 0.33", "least_change_taken_as_resolved": "0.35 eV"}, "barrier for holes": {"bar": "missed, with an error in a change of 0.25 eV, or 0.09 without one junction with scandium, where predicting no change has 0.17 and the bar is half of that", "least_change_taken_as_resolved": "0.35 eV"}}, "failed": {"barrier for holes, counting one junction with scandium, which was then left out of the family": "an error in a change of 0.25 eV, against a bar of 0.09 and 0.17 for predicting no change"}}, "limits": "The atoms are at rest and the interfaces abrupt. Each layer is taken as coherent and uniform, whether or not it could be grown so. This method's gaps are mostly too small, by up to about 0.3 eV in cubic III–V compounds, 0.5 in cubic II–VI ones and 0.9 in ZnO, so it can close a narrow gap that is really open. On this polar face the layers' polarisation gives them fields. The barriers are the steps at the interfaces, without those. An alloy's small cell can split its top valence bands without any strain, which lifts its valence edge. The small cell also mixes the valleys, so the conduction edge can lie 0.3 eV above the cell's lowest level, and is then uncertain by about 0.1. The line-up is the mean over two cuts of the alloy's cell, of which the first is shown.", "definition": "A barrier is the step in energy that a carrier meets in passing from the first layer into the second, as the mean of the superlattice's two interfaces. For electrons it is the second layer's conduction edge less the first's, and for holes the first layer's valence edge less the second's.", "barriers_eV": {"HSE06": {"electrons": -0.518, "holes": -0.232}, "HSE06 with spin–orbit coupling": {"electrons": -0.518, "holes": -0.233}}, "alignment_as_calculated": "of type I, with both carriers in the second layer, though its smaller barrier is near enough to zero for the method's error to change the type", "fields_along_0001_in_the_superlattices_layers_MV_per_cm": [2.0, -2.4], "first_layer": {"material": "Al0.5625Ga0.4375N", "cell": "one special quasirandom structure of 32 atoms", "unstrained_a_by_Vegards_law_A": 3.137, "mean_strain_in_plane_percent": 1.43, "strain_along_growth_axis_percent": -0.57, "mean_tensile_stress_in_plane_GPa": 6.7, "mean_bond_lengths_A": {"Al–N": 1.907, "Ga–N": 1.958}, "band_gap_eV": {"HSE06": 4.216, "HSE06 with spin–orbit coupling": 4.217}, "HSE06_valleys_above_conduction_edge_eV": {"Γ": [0.0], "U": [1.55, 1.55, 1.56], "K": [2.13], "M": [2.16, 2.17, 2.17]}, "r2SCAN_splitting_of_top_two_valence_bands_by_strain_and_the_cells_low_symmetry_eV": 0.149, "structure_before_relaxing": {"cell_A": [[6.364, 0.0, 0.0], [-3.182, 5.511, 0.0], [0.0, 0.0, 10.038]], "symbols": ["Al", "N", "Al", "N", "Ga", "N", "Al", "N", "Ga", "N", "Al", "N", "Al", "N", "Ga", "N", "Al", "N", "Ga", "N", "Al", "N", "Ga", "N", "Ga", "N", "Al", "N", "Al", "N", "Ga", "N"], "positions_A": [[0.0, 1.837, 1.255], [0.0, 1.837, 3.137], [1.591, 0.919, 3.764], [1.591, 0.919, 0.627], [0.0, 1.837, 6.274], [0.0, 1.837, 8.156], [1.591, 0.919, 8.783], [1.591, 0.919, 5.646], [-1.591, 4.593, 1.255], [-1.591, 4.593, 3.137], [0.0, 3.674, 3.764], [0.0, 3.674, 0.627], [-1.591, 4.593, 6.274], [-1.591, 4.593, 8.156], [0.0, 3.674, 8.783], [0.0, 3.674, 5.646], [3.182, 1.837, 1.255], [3.182, 1.837, 3.137], [4.773, 0.919, 3.764], [4.773, 0.919, 0.627], [3.182, 1.837, 6.274], [3.182, 1.837, 8.156], [4.773, 0.919, 8.783], [4.773, 0.919, 5.646], [1.591, 4.593, 1.255], [1.591, 4.593, 3.137], [3.182, 3.674, 3.764], [3.182, 3.674, 0.627], [1.591, 4.593, 6.274], [1.591, 4.593, 8.156], [3.182, 3.674, 8.783], [3.182, 3.674, 5.646]]}, "structure_after_relaxing": {"cell_A": [[6.364, 0.0, 0.0], [-3.182, 5.511, 0.0], [0.0, 0.0, 10.066]], "symbols": ["Al", "N", "Al", "N", "Ga", "N", "Al", "N", "Ga", "N", "Al", "N", "Al", "N", "Ga", "N", "Al", "N", "Ga", "N", "Al", "N", "Ga", "N", "Ga", "N", "Al", "N", "Al", "N", "Ga", "N"], "positions_A": [[0.008, 1.834, 1.248], [0.039, 1.856, 3.154], [1.594, 0.922, 3.758], [1.594, 0.955, 0.634], [0.009, 1.836, 6.264], [0.036, 1.815, 8.214], [1.596, 0.917, 8.791], [1.628, 0.901, 5.65], [-1.592, 4.598, 1.264], [-1.593, 4.593, 3.229], [-0.002, 3.669, 3.766], [-0.003, 3.639, 0.668], [-1.591, 4.597, 6.245], [-1.592, 4.638, 8.152], [-0.004, 3.68, 8.779], [-0.002, 3.709, 5.663], [3.175, 1.836, 1.251], [3.143, 1.86, 3.15], [4.77, 0.926, 3.756], [4.771, 0.957, 0.694], [3.175, 1.838, 6.261], [3.143, 1.815, 8.158], [4.765, 0.919, 8.789], [4.739, 0.904, 5.709], [1.593, 4.589, 1.264], [1.594, 4.55, 3.217], [3.184, 3.667, 3.775], [3.185, 3.636, 0.659], [1.592, 4.587, 6.244], [1.59, 4.594, 8.14], [3.184, 3.674, 8.77], [3.185, 3.669, 5.682]]}}, "second_layer": {"material": "Al0.125Ga0.875N", "cell": "one special quasirandom structure of 32 atoms", "unstrained_a_by_Vegards_law_A": 3.172, "mean_strain_in_plane_percent": 0.32, "strain_along_growth_axis_percent": -0.09, "mean_tensile_stress_in_plane_GPa": 1.6, "mean_bond_lengths_A": {"Al–N": 1.899, "Ga–N": 1.949}, "band_gap_eV": {"HSE06": 3.467, "HSE06 with spin–orbit coupling": 3.466}, "HSE06_valleys_above_conduction_edge_eV": {"Γ": [0.0], "U": [2.03, 2.03, 2.03], "K": [2.87], "M": [2.89, 2.9, 2.89]}, "r2SCAN_splitting_of_top_two_valence_bands_by_strain_and_the_cells_low_symmetry_eV": 0.006, "structure_before_relaxing": {"cell_A": [[6.364, 0.0, 0.0], [-3.182, 5.511, 0.0], [0.0, 0.0, 10.291]], "symbols": ["Al", "N", "Ga", "N", "Ga", "N", "Ga", "N", "Ga", "N", "Al", "N", "Ga", "N", "Ga", "N", "Ga", "N", "Ga", "N", "Ga", "N", "Ga", "N", "Ga", "N", "Ga", "N", "Ga", "N", "Ga", "N"], "positions_A": [[0.0, 1.837, 1.286], [0.0, 1.837, 3.216], [1.591, 0.919, 3.859], [1.591, 0.919, 0.643], [0.0, 1.837, 6.432], [0.0, 1.837, 8.361], [1.591, 0.919, 9.004], [1.591, 0.919, 5.788], [-1.591, 4.593, 1.286], [-1.591, 4.593, 3.216], [0.0, 3.674, 3.859], [0.0, 3.674, 0.643], [-1.591, 4.593, 6.432], [-1.591, 4.593, 8.361], [0.0, 3.674, 9.004], [0.0, 3.674, 5.788], [3.182, 1.837, 1.286], [3.182, 1.837, 3.216], [4.773, 0.919, 3.859], [4.773, 0.919, 0.643], [3.182, 1.837, 6.432], [3.182, 1.837, 8.361], [4.773, 0.919, 9.004], [4.773, 0.919, 5.788], [1.591, 4.593, 1.286], [1.591, 4.593, 3.216], [3.182, 3.674, 3.859], [3.182, 3.674, 0.643], [1.591, 4.593, 6.432], [1.591, 4.593, 8.361], [3.182, 3.674, 9.004], [3.182, 3.674, 5.788]]}, "structure_after_relaxing": {"cell_A": [[6.364, 0.0, 0.0], [-3.182, 5.511, 0.0], [0.0, 0.0, 10.3]], "symbols": ["Al", "N", "Ga", "N", "Ga", "N", "Ga", "N", "Ga", "N", "Al", "N", "Ga", "N", "Ga", "N", "Ga", "N", "Ga", "N", "Ga", "N", "Ga", "N", "Ga", "N", "Ga", "N", "Ga", "N", "Ga", "N"], "positions_A": [[0.0, 1.84, 1.289], [-0.0, 1.879, 3.19], [1.584, 0.922, 3.846], [1.553, 0.937, 0.676], [0.0, 1.844, 6.422], [-0.0, 1.839, 8.37], [1.587, 0.919, 9.016], [1.589, 0.919, 5.796], [-1.587, 4.592, 1.289], [-1.556, 4.574, 3.244], [-0.0, 3.668, 3.84], [0.0, 3.633, 0.67], [-1.582, 4.589, 6.421], [-1.586, 4.593, 8.376], [-0.0, 3.671, 9.018], [-0.0, 3.671, 5.739], [3.182, 1.836, 1.28], [3.182, 1.838, 3.225], [4.78, 0.922, 3.846], [4.811, 0.937, 0.676], [3.182, 1.835, 6.431], [3.182, 1.834, 8.385], [4.777, 0.919, 9.016], [4.775, 0.919, 5.796], [1.587, 4.592, 1.289], [1.556, 4.574, 3.244], [3.182, 3.676, 3.855], [3.182, 3.677, 0.654], [1.582, 4.589, 6.421], [1.586, 4.593, 8.376], [3.182, 3.676, 9.005], [3.182, 3.674, 5.805]]}}, "superlattice_before_relaxing": {"cell_A": [[6.364, 0.0, 0.0], [-3.182, 5.511, 0.0], [0.0, 0.0, 30.55]], "symbols": ["Al", "N", "Al", "N", "Ga", "N", "Al", "N", "Ga", "N", "Al", "N", "Al", "N", "Ga", "N", "Al", "N", "Ga", "N", "Al", "N", "Ga", "N", "Ga", "N", "Al", "N", "Al", "N", "Ga", "N", "Al", "N", "Al", "N", "Ga", "N", "Al", "N", "Al", "N", "Ga", "N", "Ga", "N", "Al", "N", "Al", "N", "Ga", "N", "Ga", "N", "Ga", "N", "Ga", "N", "Al", "N", "Ga", "N", "Ga", "N", "Ga", "N", "Ga", "N", "Ga", "N", "Ga", "N", "Ga", "N", "Ga", "N", "Ga", "N", "Ga", "N", "Al", "N", "Ga", "N", "Ga", "N", "Al", "N", "Ga", "N", "Ga", "N", "Ga", "N", "Ga", "N"], "positions_A": [[0.008, 1.834, 1.248], [0.039, 1.856, 3.154], [1.594, 0.922, 3.758], [1.594, 0.955, 0.634], [0.009, 1.836, 6.264], [0.036, 1.815, 8.214], [1.596, 0.917, 8.791], [1.628, 0.901, 5.65], [-1.592, 4.598, 1.264], [-1.593, 4.593, 3.229], [-0.002, 3.669, 3.766], [-0.003, 3.639, 0.668], [-1.591, 4.597, 6.245], [-1.592, 4.638, 8.152], [-0.004, 3.68, 8.779], [-0.002, 3.709, 5.663], [3.175, 1.836, 1.251], [3.143, 1.86, 3.15], [4.77, 0.926, 3.756], [4.771, 0.957, 0.694], [3.175, 1.838, 6.261], [3.143, 1.815, 8.158], [4.765, 0.919, 8.789], [4.739, 0.904, 5.709], [1.593, 4.589, 1.264], [1.594, 4.55, 3.217], [3.184, 3.667, 3.775], [3.185, 3.636, 0.659], [1.592, 4.587, 6.244], [1.59, 4.594, 8.14], [3.184, 3.674, 8.77], [3.185, 3.669, 5.682], [0.008, 1.834, 11.314], [0.039, 1.856, 13.221], [1.594, 0.922, 13.824], [1.594, 0.955, 10.701], [-1.592, 4.598, 11.33], [-1.593, 4.593, 13.295], [-0.002, 3.669, 13.832], [-0.003, 3.639, 10.734], [3.175, 1.836, 11.317], [3.143, 1.86, 13.217], [4.77, 0.926, 13.823], [4.771, 0.957, 10.761], [1.593, 4.589, 11.33], [1.594, 4.55, 13.284], [3.184, 3.667, 13.842], [3.185, 3.636, 10.725], [0.0, 1.84, 16.389], [0.0, 1.879, 18.289], [1.584, 0.922, 18.945], [1.553, 0.937, 15.775], [0.0, 1.844, 21.522], [0.0, 1.839, 23.469], [1.587, 0.919, 24.115], [1.589, 0.919, 20.896], [-1.587, 4.592, 16.389], [-1.556, 4.574, 18.344], [0.0, 3.668, 18.94], [0.0, 3.633, 15.769], [-1.582, 4.589, 21.52], [-1.586, 4.593, 23.476], [0.0, 3.671, 24.117], [0.0, 3.671, 20.838], [3.182, 1.836, 16.379], [3.182, 1.838, 18.325], [4.78, 0.922, 18.945], [4.811, 0.937, 15.775], [3.182, 1.835, 21.53], [3.182, 1.834, 23.485], [4.777, 0.919, 24.115], [4.775, 0.919, 20.896], [1.587, 4.592, 16.389], [1.556, 4.574, 18.344], [3.182, 3.676, 18.955], [3.182, 3.677, 15.754], [1.582, 4.589, 21.52], [1.586, 4.593, 23.476], [3.182, 3.676, 24.105], [3.182, 3.674, 20.904], [0.0, 1.84, 26.689], [0.0, 1.879, 28.59], [1.584, 0.922, 29.246], [1.553, 0.937, 26.075], [-1.587, 4.592, 26.689], [-1.556, 4.574, 28.644], [0.0, 3.668, 29.24], [0.0, 3.633, 26.07], [3.182, 1.836, 26.68], [3.182, 1.838, 28.625], [4.78, 0.922, 29.246], [4.811, 0.937, 26.075], [1.587, 4.592, 26.689], [1.556, 4.574, 28.644], [3.182, 3.676, 29.255], [3.182, 3.677, 26.054]]}, "superlattice_after_relaxing": {"cell_A": [[6.364, 0.0, 0.0], [-3.182, 5.511, 0.0], [0.0, 0.0, 30.55]], "symbols": ["Al", "N", "Al", "N", "Ga", "N", "Al", "N", "Ga", "N", "Al", "N", "Al", "N", "Ga", "N", "Al", "N", "Ga", "N", "Al", "N", "Ga", "N", "Ga", "N", "Al", "N", "Al", "N", "Ga", "N", "Al", "N", "Al", "N", "Ga", "N", "Al", "N", "Al", "N", "Ga", "N", "Ga", "N", "Al", "N", "Al", "N", "Ga", "N", "Ga", "N", "Ga", "N", "Ga", "N", "Al", "N", "Ga", "N", "Ga", "N", "Ga", "N", "Ga", "N", "Ga", "N", "Ga", "N", "Ga", "N", "Ga", "N", "Ga", "N", "Ga", "N", "Al", "N", "Ga", "N", "Ga", "N", "Al", "N", "Ga", "N", "Ga", "N", "Ga", "N", "Ga", "N"], "positions_A": [[0.003, 1.843, 1.253], [0.035, 1.863, 3.153], [1.593, 0.922, 3.752], [1.588, 0.958, 0.673], [0.009, 1.836, 6.268], [0.035, 1.817, 8.216], [1.596, 0.919, 8.795], [1.627, 0.901, 5.643], [-1.585, 4.587, 1.253], [-1.59, 4.59, 3.218], [-0.003, 3.672, 3.772], [-0.002, 3.627, 0.597], [-1.592, 4.599, 6.249], [-1.594, 4.64, 8.152], [-0.005, 3.682, 8.786], [-0.002, 3.712, 5.664], [3.179, 1.837, 1.254], [3.145, 1.861, 3.148], [4.77, 0.925, 3.758], [4.775, 0.96, 0.683], [3.173, 1.839, 6.26], [3.141, 1.817, 8.156], [4.763, 0.921, 8.796], [4.738, 0.904, 5.708], [1.584, 4.584, 1.247], [1.589, 4.549, 3.203], [3.183, 3.669, 3.771], [3.184, 3.633, 0.656], [1.591, 4.588, 6.252], [1.59, 4.595, 8.143], [3.183, 3.674, 8.78], [3.183, 3.671, 5.676], [0.009, 1.835, 11.319], [0.04, 1.856, 13.217], [1.587, 0.925, 13.843], [1.595, 0.958, 10.701], [-1.591, 4.602, 11.341], [-1.589, 4.597, 13.305], [-0.001, 3.664, 13.843], [-0.004, 3.64, 10.736], [3.174, 1.834, 11.332], [3.143, 1.855, 13.233], [4.779, 0.927, 13.843], [4.77, 0.96, 10.764], [1.59, 4.592, 11.34], [1.59, 4.553, 13.291], [3.183, 3.669, 13.841], [3.185, 3.635, 10.735], [0.006, 1.842, 16.38], [0.004, 1.879, 18.285], [1.585, 0.919, 18.936], [1.552, 0.939, 15.743], [0.0, 1.844, 21.515], [0.001, 1.84, 23.472], [1.587, 0.918, 24.115], [1.59, 0.918, 20.894], [-1.587, 4.59, 16.367], [-1.555, 4.572, 18.333], [0.0, 3.668, 18.93], [-0.001, 3.627, 15.738], [-1.582, 4.589, 21.516], [-1.585, 4.592, 23.479], [0.001, 3.671, 24.119], [0.0, 3.671, 20.834], [3.175, 1.837, 16.373], [3.18, 1.838, 18.321], [4.781, 0.92, 18.929], [4.81, 0.939, 15.797], [3.183, 1.834, 21.524], [3.183, 1.834, 23.488], [4.779, 0.918, 24.115], [4.776, 0.918, 20.889], [1.586, 4.582, 16.375], [1.557, 4.569, 18.337], [3.183, 3.676, 18.945], [3.183, 3.672, 15.728], [1.583, 4.589, 21.513], [1.587, 4.592, 23.477], [3.182, 3.676, 24.106], [3.183, 3.674, 20.902], [0.0, 1.839, 26.691], [-0.0, 1.878, 28.597], [1.584, 0.925, 29.259], [1.553, 0.937, 26.082], [-1.587, 4.594, 26.697], [-1.555, 4.576, 28.66], [-0.0, 3.665, 29.247], [0.001, 3.634, 26.081], [3.183, 1.834, 26.681], [3.183, 1.834, 28.631], [4.781, 0.927, 29.262], [4.812, 0.937, 26.082], [1.588, 4.594, 26.699], [1.556, 4.577, 28.664], [3.184, 3.674, 29.257], [3.182, 3.678, 26.065]]}, "run_times": ["r²SCAN+rVV10 relaxation of a strained layer in VASP, 2 runs (32 atoms): 1,131 to 1,412 s each on 16 vCPUs (AMD EPYC).", "r²SCAN and HSE06 levels of a strained layer in VASP, 2 runs (32 atoms): 1,163 to 2,691 s each on 16 vCPUs (Intel Xeon).", "r²SCAN levels of a strained layer, without and with spin–orbit coupling, in VASP, 2 runs (32 atoms): 733 to 847 s each on 16 vCPUs (AMD EPYC, Intel Xeon).", "r²SCAN relaxation of the superlattice in VASP, 2 runs (96 atoms): 972 to 2,893 s each on 60 vCPUs (AMD EPYC, Intel Xeon)."]}